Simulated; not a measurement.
{"formula": "NbPd6Au5", "space_group": "Cmmm", "property": "plasma frequency and Fermi velocity", "method": {"name": "r²SCAN", "program": "The DFT code and BoltzTraP2 26.3.1", "known_error": "In our tests on 28 metals, its plasma frequencies missed the measured ones by 13% in the median and were mostly too high, most of all in the magnets Fe and FeSn, at 1.7 and 2.6 times the measured."}, "notes": ["BoltzTraP2 interpolated the bands from 201 irreducible k-points. The sums over the Fermi surface are at 300 K, without spin–orbit coupling. The plasma frequency is Drude's, unscreened. All electrons are taken to have one mean free path λ, which isn't calculated. Correlations that make electrons heavier are left out."], "structure": {"cell": {"a": 4.059, "b": 12.223, "c": 7.783}, "sites": [["Nb", "2a", 0, 0, 0], ["Pd", "4l", 0, 0.5, 0.2377], ["Pd", "8n", 0, 0.1622, 0.2444], ["Au", "2d", 0, 0, 0.5], ["Au", "4i", 0, 0.334, 0], ["Au", "4j", 0, 0.334, 0.5]], "relaxed_in": "r²SCAN", "starting_structure": "a calculated one from the Alexandria database"}, "values": {"plasma_frequency_eV": 3.79, "rms_fermi_velocity_1e5_m_per_s": 5.41, "resistivity_times_mean_free_path_1e-16_ohm_m2": 20.5, "lowest_plasma_frequency_eV": 3.39, "highest_plasma_frequency_eV": 4.45, "resistivity_times_mean_free_path_along_best_axis_1e-16_ohm_m2": 16.2, "resistivity_times_mean_free_path_along_worst_axis_1e-16_ohm_m2": 23.8}, "ground_state": {"method": "r²SCAN", "program": "dft", "energy_above_hull_meV_per_atom": 0, "magnetic_order": "none"}, "notes_on_the_results": {"notes": ["The plasma frequency is 4.45 eV along a, 3.44 along c and 3.39 along b, with a root mean square of 3.79. On their own k-mesh, these sums have 0.30 states per eV and atom at the Fermi level.", "The resistivity times λ is 16.2 × 10⁻¹⁶ Ω m² along a, 23.5 along b and 23.8 along c, with a harmonic mean of 20.5."]}, "run_times": {"this_property": ["r²SCAN single point with band energies, 3 runs (12 atoms, 240 k-points): from 14 s (bands at 81 k-points) to 23 s (bands at 320 k-points) on 16 vCPUs (AMD EPYC), summing to 54 s.", "BoltzTraP2, band interpolation and Boltzmann transport, 2 runs (12 atoms): 7 s (6 bands, 81 irreducible k-points) and 9 s (7 bands, 201 irreducible k-points) on 4 vCPUs (AMD EPYC).", "Together these used 15 vCPU-minutes."]}}